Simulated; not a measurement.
{"formula": "CsAuBr3", "space_group": "I4/mmm", "property": "the gap and the moments in a hybrid functional", "method": {"name": "a hybrid functional, starting from the crystal as relaxed in r²SCAN+rVV10", "program": "dft", "settings": {"hybrid": "PBE0"}, "run_in": "PBE0", "as_run": ["The DFT code calculated the crystal as relaxed in r²SCAN+rVV10, with no atom moved, in PBE0, which has 25% exact exchange at every range, with the rest of exchange and correlation from PBE."], "in_general": "Bands and any moments are made self-consistent in the hybrid from the ground state's magnetic order, with atoms held and without spin–orbit coupling. The less a crystal screens, the more exact exchange it needs. In our tests against 125 nonmagnetic solids' measured gaps, HSE06 was mostly nearer where PBE0 gave under 5 eV, which averaged 0.5 too wide. PBE0 was nearer above. Beyond 6.5 eV both fell short. The DFT code gives the levels and the moments, and our own scripts find the band edges among them."}, "notes": ["The DFT code calculated the crystal as relaxed in r²SCAN+rVV10, with no atom moved, in PBE0, which has 25% exact exchange at every range, with the rest of exchange and correlation from PBE."], "structure": {"cell": {"a": 7.677, "c": 11.26}, "sites": [["Cs", "4d", 0, 0.5, 0.25], ["Au", "2a", 0, 0, 0], ["Au", "2b", 0, 0, 0.5], ["Br", "4e", 0, 0, 0.2174], ["Br", "8h", 0.2704, 0.2704, 0]], "relaxed_in": "r²SCAN+rVV10", "starting_structure": "a calculated one from the Materials Project"}, "values": {"band_gap_by_PBE0_in_eV": 1.26}, "notes_on_the_results": {"notes": ["Band gap (PBE0): 1.26 eV, indirect, from a point near k = (0.4, 0, 0) to the zone-boundary point k = (0.5, 0, 0.5). At their nearest, the two edges' k-points lie 0.29 Å⁻¹ apart. The least direct gap is 1.31 eV, at a point near k = (0.45, 0, 0.03). r²SCAN+rVV10's own gap is 0.42 eV, from a point near k = (0.4, 0, 0) to a point near k = (0.49, 0, 0.08), and its least direct gap is 0.46 eV. Here k is in the reciprocal axes of the conventional cell."]}, "run_times": {"this_calculation": ["PBE0 single point (10 atoms, 75 k-points): 34 s on 16 vCPUs (AMD EPYC).", "PBE0 single point with band energies (10 atoms, 75 k-points, bands at 3 k-points): 34 s on 16 vCPUs (AMD EPYC).", "Together these used 18 vCPU-minutes."]}}